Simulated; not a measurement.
{"formula": "VS2", "space_group": "P-6m2", "property": "magnetocrystalline anisotropy and orbital moments", "method": {"name": "r²SCAN with spin–orbit coupling, by second variation with a local stand-in for r²SCAN's exchange–correlation kernel in the spins' response", "program": "dft", "known_error": "Our tests hardly cover such a crystal, and so don't give its error."}, "notes": ["Orbital moments are means over a site's atoms, within atomic spheres, in second variation, and positive where parallel to the atom's spin.", "The finest k-mesh has 1,296 points, with 74 empty bands and a smearing of 0.05 eV.", "The anisotropy is for 0 K, and includes the dipolar energy. We haven't tested the orbital moments against measurements.", "The remaining notes are on the crystal's structure and ground state.", "Without a U, the gap in r²SCAN+rVV10 of a compound with moments on an open d shell can be several times too narrow.", "r²SCAN+rVV10 can choose the wrong magnetic order, or give one to a crystal that really has none."], "caution": "Some of these results are doubtful; see the notes after them.", "structure": {"cell": {"a": 3.171, "c": 6.604}, "sites": [["V", "1a", 0, 0, 0], ["S", "2h", "1/3", "2/3", 0.2244]], "relaxed_in": "r²SCAN+rVV10", "starting_structure": "a calculated one from the Alexandria database"}, "values": {"anisotropy_constant_MJ_per_m3": -0.38, "anisotropy_energy_meV_per_magnetic_atom": -0.13, "easy_plane_at_right_angles_to": "c", "direction_is_clear_of_the_known_error": null, "orbital_moments_μB": {"spins along c": {"V": -0.008}, "spins along a": {"V": -0.004}}}, "ground_state": {"method": "r²SCAN+rVV10", "program": "dft", "energy_above_hull_meV_per_atom": 35, "magnetic_order": "antiferromagnetic"}, "notes_on_the_results": {"notes": ["In the calculated order, spins are parallel out to 6.34 Å, and opposed in all of the V–V pairs at 6.60 Å and in all at 7.33 Å. The real crystal's pattern can be another.", "These values may be far off, even in sign, since it is an insulator whose V has 0 of one spin's d orbitals, and none of the other's, over 80% full.", "Spin–orbit coupling is added to the collinear state by second variation. In r²SCAN the spin moments within atomic spheres are V ±0.92, S ±0.07 μB. Without spin–orbit coupling, and on a rough k-mesh, the gap is about 0.3 eV.", "The spins come out lying in the plane at right angles to c. Along c they cost 0.135 meV per magnetic atom more, so K = −0.375 MJ/m³. In our tests on insulators semilocal functionals have missed by as much as this K, so which direction is easiest is in some doubt.", "In meV per magnetic atom, the energy along a less that along c is made of −0.121 from spin–orbit coupling in second variation and −0.013 from the dipolar fields of every atom's moment, an anion's too (without a sample's shape). Half the change in each element's spin–orbit energy is V −0.098, S −0.023. That splits what two elements cause together equally between them, and would add up to the first part if second order were exact.", "The DFT code's own check of how the spins respond is poor here, so second variation may be far off a self-consistent result.", "The remaining notes are on the crystal's structure and ground state.", "Another structure of this formula, one from the Materials Project in space group P6_3/mmc, lies 21 meV per atom below the crystal."]}, "run_times": {"this_property": ["r²SCAN single point with force-theorem magnetic anisotropy, 2 runs (6 atoms, 162 k-points, spin-polarised): 44 s and 85 s (1,296-point k-mesh for the non-self-consistent bands) on 4 vCPUs (AMD EPYC).", "pymatgen, Ewald sums of magnetic dipoles: 1 s on 4 vCPUs (AMD EPYC).", "Together these used 8.7 vCPU-minutes."]}}